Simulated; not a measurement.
{"formula": "Cs3Tl3CdBr8", "space_group": "R-3m", "property": "electric field gradients and quadrupole couplings", "method": {"name": "r²SCAN+rVV10", "program": "dft", "known_error": "In our tests on 74 crystals, 83 quadrupole couplings of various elements lay typically 10% from the measured ones, and within 25% four times in five, though small ones can be far off."}, "notes": ["The gradients are for atoms at rest. Vzz is the tensor's principal value of largest size. A coupling is the size of eQVzz/h, for the isotope's tabulated quadrupole moment Q (Stone, IAEA, INDC(NDS)-0833, 2021). A site's number counts its element's sites in the structure's order.", "Spin–orbit coupling is left out, which can move the gradients at and beside Tl. In our tests it moved some heavy elements' by next to nothing, and Bi's in Bi₂Se₃ by over half.", "We haven't compared a gradient at Tl with measurement, so the known error doesn't cover it.", "The remaining notes are on the crystal's structure and ground state.", "Without spin–orbit coupling, the gap in r²SCAN+rVV10 of a halide of Tl or Pb is typically about 10% too narrow.", "With spin–orbit coupling a gap in r²SCAN+rVV10 is usually too narrow, so it needn't be nearer the real one than the gap without."], "structure": {"cell": {"a": 9.9, "c": 22.28}, "sites": [["Cs", "9d", 0.5, 0, 0.5], ["Tl", "9e", 0.5, 0, 0], ["Cd", "3b", 0, 0, 0.5], ["Br", "6c", 0, 0, 0.2587], ["Br", "18h", 0.1334, 0.8666, 0.5739]], "relaxed_in": "r²SCAN+rVV10", "starting_structure": "a calculated one from the Alexandria database"}, "values": {"sites": {"Cs": {"Vzz_1e21_V_per_m2": 6.25, "asymmetry": 0.63, "isotope": "133Cs", "quadrupole_coupling_size_MHz": 0.518, "highest_NQR_line_MHz": 0.106}, "Tl": {"Vzz_1e21_V_per_m2": -6.96, "asymmetry": 0.75}, "Cd": {"Vzz_1e21_V_per_m2": -0.5, "asymmetry": 0.0}, "Br1": {"Vzz_1e21_V_per_m2": -2.68, "asymmetry": 0.0, "Vzz_axis": "along c", "isotope": "79Br", "quadrupole_coupling_size_MHz": 20.0, "highest_NQR_line_MHz": 10.0}, "Br2": {"Vzz_1e21_V_per_m2": 11.4, "asymmetry": 0.24, "Vzz_axis": "towards a neighbouring Cd", "isotope": "79Br", "quadrupole_coupling_size_MHz": 85.3, "highest_NQR_line_MHz": 43.1}}}, "ground_state": {"method": "r²SCAN+rVV10", "program": "dft", "energy_above_hull_meV_per_atom": 68, "magnetic_order": "none"}, "notes_on_the_results": {"notes": ["By Löwdin's projections, Br1's p orbital along the axis of Vzz holds 1.81 electrons, and the two across it 1.79 each on average; Br2's p orbital along the axis of Vzz holds 1.83 electrons, and the two across it 1.83 each on average. These counts move charge from anions to cations, so they compare only between sites with like neighbours, and to about 0.03 electron. In our tests an imbalance of under 0.2 electron followed the gradient poorly."]}, "run_times": {"this_property": ["r²SCAN+rVV10 single point with electric field gradients (15 atoms, 4×4×4 k-mesh): 35 s on 4 vCPUs (Intel Xeon).", "r²SCAN+rVV10 single point (15 atoms, 4×4×4 k-mesh): 38 s on 4 vCPUs (Intel Xeon).", "Together these used 4.9 vCPU-minutes."]}}